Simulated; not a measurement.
{"formula": "Ti6BN3", "space_group": "P2_1/m", "property": "Bader charges", "method": {"name": "r²SCAN, with Bader's analysis of the density", "program": "our DFT code", "known_error": "In our tests on over 100 crystals, our DFT code's and VASP's mean charges of an element differed by 0.01 e in the median, and by about 0.3 e at most, in perchlorates, where our DFT code's match a calculation with all the electrons."}, "notes": ["Sites are numbered by element in the order of the structure's list, and are given only where an element's atoms differ by 0.05 e or more.", "A Bader charge is not an oxidation state: in a salt it's usually smaller, and in an alloy it also counts how the atoms share the space.", "Our own script averages the atoms' charges, and gives any maximum of the density on a bond between two like atoms of a non-metal or metalloid to those atoms.", "Electrons between the atoms, as in an electride, count as an atom's unless the density has a maximum there."], "values": {"mean_charges_e": {"Ti": 1.27, "B": -1.97, "N": -1.88}, "charges_of_unlike_sites_e": {"Ti1": 1.32, "Ti2": 1.34, "Ti3": 1.48, "Ti4": 1.33, "Ti5": 1.17, "Ti6": 0.95, "N1": -1.9, "N2": -1.89, "N3": -1.84}, "mean_basin_volumes_Å3": {"Ti": 10.7, "B": 14.8, "N": 11.6}}, "structure": {"cell": {"a": 9.009, "b": 3.004, "c": 9.327, "beta": 115.51}, "sites": [["Ti", "2e", 0.0415, 0.25, 0.3988], ["Ti", "2e", 0.254, 0.25, 0.7703], ["Ti", "2e", 0.4174, 0.25, 0.5749], ["Ti", "2e", 0.437, 0.25, 0.1166], ["Ti", "2e", 0.7688, 0.25, 0.7272], ["Ti", "2e", 0.8923, 0.25, 0.0662], ["B", "2e", 0.7838, 0.25, 0.4326], ["N", "2e", 0.0242, 0.25, 0.773], ["N", "2e", 0.4089, 0.25, 0.3413], ["N", "2e", 0.6552, 0.25, 0.062]], "relaxed_in": "r²SCAN", "starting_structure": "a calculated one from the Alexandria database"}, "ground_state": {"method": "r²SCAN", "program": "our DFT code", "energy_above_hull_meV_per_atom": 98, "magnetic_order": "none"}, "run_times": {"this_property": ["Our DFT code, r²SCAN single point with Bader charges (20 atoms, 390 k-points): 29 s on 16 vCPUs (AMD EPYC)."]}}